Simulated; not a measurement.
{"formula": "Sr2OTe", "space_group": "P4/nmm", "property": "band gap under pressure", "method": {"name": "r²SCAN+rVV10, from cells of slightly less and more volume with the shape and atoms relaxed, at 0 K", "program": "dft", "known_error": "In our tests of r²SCAN on nine mostly stiff crystals without moments, the gap's dE/d ln V was on average 1.0 eV from the measured one and its dE/dP 7 meV per GPa, though a soft crystal's error per GPa can be many times that."}, "notes": ["The slopes leave out spin–orbit coupling, which can change them.", "The remaining notes are on the crystal's structure and ground state.", "The gap in r²SCAN+rVV10 is typically 20 to 30% too narrow, by our tests.", "With spin–orbit coupling a gap in r²SCAN+rVV10 is usually too narrow, so it needn't be nearer the real one than the gap without."], "values": {"gap_slope_with_pressure_meV_per_GPa": -49.9, "gap_slope_with_log_volume_eV": 2.45, "least_direct_gap_slope_with_log_volume_eV": 2.45, "hydrostatic_bulk_modulus_GPa": 49.1}, "structure": {"origin_choice": 2, "cell": {"a": 4.76, "c": 9.461}, "sites": [["Sr", "2a", 0.75, 0.25, 0], ["Sr", "2c", 0.25, 0.25, 0.3312], ["O", "2c", 0.25, 0.25, 0.0826], ["Te", "2c", 0.25, 0.25, 0.6928]], "relaxed_in": "r²SCAN+rVV10", "starting_structure": "a calculated one, made by putting other elements into a structure from the Materials Project or the Crystallography Open Database and relaxing it with the learned potential PET-OMat"}, "ground_state": {"method": "r²SCAN+rVV10", "program": "dft", "energy_above_hull_meV_per_atom": 1, "band_gap_eV": 2.31, "band_gap_with_spin_orbit_eV": 2.14, "magnetic_order": "none"}, "notes_on_the_results": {"notes": ["With 2% less and more volume (steps of 0.02 in ln V), and the shape and atoms relaxed, the pressure changes by +1.03 and −0.94 GPa, which is a bulk modulus of 49.1 GPa. Each 1% of volume changes a by 0.29% and c by 0.41%.", "The r²SCAN+rVV10 gap changes by −51 meV when squeezed and by +47 meV when stretched, so dE/d ln V is 2.45 eV and dE/dP is −49.9 meV per GPa.", "The gap stays direct, so the least direct gap has nearly the same slope."]}, "run_times": {"this_property": ["r²SCAN+rVV10 relaxation in a fixed cell, 5 runs (8 atoms, 192 k-points): from 6 s (1 step) to 13 s (5 steps) on 16 vCPUs (AMD EPYC), summing to 45 s.", "r²SCAN+rVV10 single point with band energies, 3 runs (8 atoms, 75 k-points, bands at 30 k-points): 10 s each on 4 vCPUs (AMD EPYC), summing to 30 s.", "Together these used 14 vCPU-minutes."]}}